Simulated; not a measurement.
{"formula": "Bi4PdO7", "space_group": "C2/m", "property": "band gap", "method": {"name": "HSE06, without phonons or spin–orbit coupling, but for the values that name the coupling", "program": "dft", "known_error": "We have no test on such crystals, and in our tests on nine compounds of Pd, Pt or Ir without moments, none an oxide, fluoride or chloride, HSE06 missed the measured gap by 0.3 eV on average, either way."}, "notes": ["The change that spin–orbit coupling makes to the gap is from HSE06 made self-consistent with it.", "Coordinates of k are in the reciprocal axes of the conventional cell."], "values": {"band_gap_eV": 1.39, "gap_type": "indirect", "valence_top_at": "zone-boundary point k = (0.5, 0.5, −0.5)", "conduction_bottom_at": "Γ", "least_direct_gap_eV": 1.84, "least_direct_gap_at": "Γ", "band_gap_with_spin_orbit_eV": 1.31, "least_direct_gap_with_spin_orbit_eV": 1.79}, "structure": {"cell": {"a": 13.112, "b": 4.003, "c": 9.144, "beta": 132.5}, "sites": [["Bi", "4i", 0.247, 0, 0.8342], ["Bi", "4i", 0.421, 0, 0.6198], ["Pd", "2a", 0, 0, 0], ["O", "2b", 0, 0.5, 0], ["O", "4i", 0.0663, 0, 0.8527], ["O", "4i", 0.2034, 0, 0.5627], ["O", "4i", 0.3672, 0, 0.3132]], "relaxed_in": "r²SCAN", "starting_structure": "a calculated one from the Open Quantum Materials Database"}, "ground_state": {"method": "r²SCAN", "program": "dft", "energy_above_hull_meV_per_atom": 100, "band_gap_eV": 0.22, "band_gap_with_spin_orbit_eV": 0.17, "magnetic_order": "none"}, "notes_on_the_results": {"notes": ["The coupling changes the ground state's gap by at most a third, and on average narrows its direct gaps by under a third of the least one, so the bands are taken not to be inverted by it."]}, "run_times": {"this_property": ["HSE06 single point with band energies, 2 runs (12 atoms): 18 s (60 k-points, bands at 3 k-points) and 22 s (81 k-points, bands at 5 k-points) on 16 vCPUs (AMD EPYC).", "HSE06+SOC single point with band energies (12 atoms, 60 k-points, bands at 2 k-points): 2.3 min on 16 vCPUs (AMD EPYC).", "Together these used 47 vCPU-minutes."]}}